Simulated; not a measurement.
{"formula": "C4H4N2", "space_group": "Pna2_1", "property": "spin–orbit splittings at the band edges", "method": {"name": "r²SCAN with spin–orbit coupling", "program": "dft", "known_error": "In our tests on 11 semiconductors with no atom heavier than tellurium, r²SCAN's split-off energies were typically 5% under the measured ones (in Carrier and Wei, arXiv:cond-mat/0403409), while its gaps are usually too narrow, and its spin splittings have had only one test against measurement (Sakano et al., arXiv:1205.3005)."}, "notes": ["The bands, and so the gap, were made self-consistent with spin–orbit coupling, with no atom moved.", "Coordinates of k are in the reciprocal axes of the conventional cell.", "The remaining notes are on the crystal's structure and ground state.", "In a crystal of molecules, the gap in r²SCAN+rVV10 was typically 35 to 45% narrower than by G₀W₀ in our tests."], "structure": {"cell": {"a": 11.378, "b": 9.349, "c": 3.579}, "sites": [["C", "4a", 0.0257, 0.1718, 0], ["C", "4a", 0.102, 0.3822, 0.2013], ["C", "4a", 0.2092, 0.3164, 0.2684], ["C", "4a", 0.2154, 0.1711, 0.1934], ["H", "4a", 0.0484, 0.8875, 0.3862], ["H", "4a", 0.0885, 0.4954, 0.2584], ["H", "4a", 0.2035, 0.6125, 0.7393], ["H", "4a", 0.2162, 0.8763, 0.8742], ["N", "4a", 0.0094, 0.3106, 0.0663], ["N", "4a", 0.1241, 0.0976, 0.0581]], "relaxed_in": "r²SCAN+rVV10", "starting_structure": "a measured one from the Crystallography Open Database"}, "values": {"r²SCAN_gap_without_the_coupling_eV": 3.55, "r²SCAN_gap_with_the_coupling_eV": 3.54, "valence_top_at": "near k = (0, 0.33, 0)", "conduction_bottom_at": "zone-boundary point k = (0.5, 0.5, 0.5)", "valence_spin_splitting_meV": 1, "conduction_spin_splitting_meV": 0}, "ground_state": {"method": "r²SCAN+rVV10", "program": "dft", "energy_above_hull_meV_per_atom": 246, "magnetic_order": "none"}, "notes_on_the_results": {"notes": ["Without the coupling, neither edge is a threefold level that lies clear of the other bands, so no split-off energy is given.", "Spins at the valence edge: the band's two branches lie within 1 meV of each other. The edge lies 0.112 Å⁻¹ from the zone-boundary point k = (0, 0.5, 0), where time reversal makes them meet, and 15 meV higher than the band there. That is more than the splitting, so the edge has been moved by something else, and no linear coefficient describes it.", "Spins at the conduction edge: the band's two branches lie within 1 meV of each other. At the zone-boundary point k = (0.5, 0.5, 0.5) the level is fourfold, or nearly, so no one linear coefficient describes it.", "The remaining notes are on the crystal's structure and ground state.", "Its volume ends 9% smaller than in the measured structure from which it began. The calculation leaves out thermal and zero-point expansion."]}, "run_times": {"this_property": ["r²SCAN single point (40 atoms, 32 k-points): 29 s on 4 vCPUs (Intel Xeon).", "r²SCAN single point (40 atoms, 96 k-points): 14 s on 16 vCPUs (Intel Xeon).", "r²SCAN single point with band energies, 3 runs (40 atoms, 32 k-points): from 5 s (bands at 24 k-points) to 27 s (bands at 68 k-points) on 16 vCPUs, summing to 42 s.", "r²SCAN+SOC single point with band energies (40 atoms, 32 k-points, with a search for the band edges over many further k-points): 41 s on 16 vCPUs (AMD EPYC).", "Together these used 28 vCPU-minutes."]}}